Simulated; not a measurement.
{"material": "perovskite CaTiO₃ with 6 Ba for Ca and 6 Zr for Ti in 8 formula units, with its cations in a quasi-random order, stress-free", "wanted": "its permittivity, soft modes and gap, as a capacitor's dielectric", "series": ["perovskite ATiO₃ with 6 Ba for A and 6 Zr for Ti in 8 formula units, with its cations in a quasi-random order, stress-free: A changes", "perovskite CaTiO₃ with 6 M for Ca and 6 Zr for Ti in 8 formula units, with its cations in a quasi-random order, stress-free: M changes", "perovskite CaTiO₃ with n times 1 Ba for Ca and 1 Zr for Ti, with its cations in a quasi-random order, stress-free: the share changes", "perovskite CaTiO₃ with 6 Ba for Ca and 6 M for Ti in 8 formula units, with its cations in a quasi-random order, stress-free: M changes", "perovskite CaTiO₃ with 6 Ba for Ca in 8 formula units, made neutral, with its cations in a quasi-random order, stress-free: what makes it neutral changes"], "method": "Plane-wave PAW DFT in VASP 6.6.1 (a patched build, r10), at 0 K and without spin, in a neutral periodic cell, Ca₂Ba₆Ti₂Zr₆O₂₄. It has a cutoff of 600 eV, mostly the GW potentials, a correction for Pulay stress, and 8 k-points, moved a quarter of a step off Γ. Its cations' order is the one in that cell whose pair correlations are nearest to a random alloy's. The learned potential PET-MAD searched for distortions from 34 shaken starts, and PBEsol relaxed its lowest 3 minima and went on from the lowest. As the cell repeats, its remaining Ca and Ti atoms form endless rows of sites under 4 Å apart. Each functional relaxed the atoms and the lattice itself, and went on downhill wherever a vibration at Γ was unstable, alone or with a strain, whose stiffness was taken from the learned potential. So only distortions with this cell's period were tried. Force constants are by central differences: along all 117 directions in PBEsol, and along the soft and polar ones (21 in r²SCAN+rVV10 and 25 in the LDA) in the others, with PBEsol's between the rest. Optical permittivities and Born charges are by perturbation theory, which VASP doesn't have for meta-GGAs. So each permittivity that is labelled r²SCAN+rVV10 has that functional's structure and forces, but PBEsol's optical part and Born charges on that structure. For fields of 1 MV/cm, the atoms are relaxed at fixed strain under the field's forces on their zero-field Born charges, with the symmetry that the field leaves. Gaps are on a finer mesh through Γ. A hybrid's is for the r²SCAN+rVV10 structure, as PBEsol's gap there plus the hybrid's change from it on a coarse mesh. The dielectric-dependent hybrid is PBE0 with its share of exact exchange set to 1 over PBEsol's mean optical permittivity there.", "definitions": "Permittivities are relative and at fixed strain, for one domain with classical ions at 0 K, and have no part from moving walls, hopping defects or carriers. a, b and c are the conventional axes of the ideal perovskite structure, as this cell deforms them. Where it shears them, values along a, b and c are along the three perpendicular directions that lie nearest to them. A mean is a third of the trace. A numerical range is for every force constant being 0.1 eV/Å² stiffer or softer, and a permittivity is given as over a value where a direction that carries a dipole is too flat to resolve. The permittivity between two fields is the change in electric displacement over the change in field, each applied to the relaxed cell. An axis's soft mode is the lowest transverse vibration that gives at least a tenth of the ions' permittivity along it, or else the one that gives most. Where several give about a tenth, a slight change in the forces can change which that is. A negative frequency is an imaginary one. A polar distortion is one that allows a polarisation which the ions on their ideal sites wouldn't, and may be only a dopant's off-centring. Shifts are from the nearest ideal sites, less the anions' mean shift. Their polarisation has no part from the electrons, and includes that of the atoms that move around a dopant or vacancy, which isn't ferroelectricity. Space groups hold within 0.012 Å, and coordinations are Hoppe's effective ones. A cell's framework is the bonds of the cations on Ti's sites, up to 1.3 times each one's mean length. The cell counts as its phase while it keeps most of the ideal framework's bonds, gains few others, and keeps roughly its shape, so it may be tilted, distorted, or rebuilt around a dopant.", "known_errors": ["Against measurements, where the first method is judged by marks that were set beforehand. In these checks alone, a cell with any polar distortion counts as having a 1/ε of 0, since none of the measured crystals is ferroelectric.", "1/ε of zirconates, hafnates, scandates and like perovskites at room temperature, in r²SCAN+rVV10, PBEsol and the LDA: 22 values are off by a mean 10%, 13% and 11%, or with signs −2.5%, −8% and −2.3% (mark 20%). That passes.", "1/ε between undoped oxides or their axes, in r²SCAN+rVV10, PBEsol and the LDA: 20 changes are off by 23%, 24% and 26% of their mean size (mark 50%); the sign is right in 20, 20 and 20 of 20 (mark 80%). That passes. Scored again afterwards, with each polar cell's own permittivity: 20 changes are off by 24%, 26% and 26% of their mean size; the sign is right in 20, 19 and 20 of 20.", "1/ε with doping or alloying, in rutile, perovskites and MgO, where Al in rutile has only a sign, in r²SCAN+rVV10, PBEsol and the LDA: 7 changes are off by 132%, 122% and 136% of their mean size (mark 50%); the sign is right in 8, 5 and 7 of 10 (mark 80%). That misses. Scored again afterwards, with each polar cell's own permittivity: 7 changes are off by 62%, 72% and 63% of their mean size; the sign is right in 8, 6 and 7 of 10.", "The permittivity in a field has no check against measurements for such oxides.", "Undoped oxides' soft modes at room temperature, in r²SCAN+rVV10, PBEsol and the LDA: 11 values are off by a mean 17%, 27% and 15%, or with signs −14%, −27% and −9% (mark 15%). That misses.", "Undoped oxides' lattice constants at room temperature, in r²SCAN+rVV10, PBEsol and the LDA: 12 values are off by a mean 0.2%, 0.3% and 1.2%, or with signs −0.2%, −0.3% and −1.2% (mark 0.5%). That passes.", "Undoped oxides' optical permittivity, which for the first method is PBEsol's on its structure, in r²SCAN+rVV10, PBEsol and the LDA: 7 values are off by a mean 15%, 16% and 15%, or with signs 15%, 16% and 15% (mark 10%). That misses.", "Undoped oxides' gaps, mostly optical ones, in HSE06, the dielectric-dependent hybrid, r²SCAN+rVV10, PBEsol and the LDA: 18 values are off by a mean 8%, 6%, 29%, 42% and 40%, or with signs −2.6%, 3.0%, −29%, −42% and −40% (mark 10%); 11 changes are off by 38%, 20%, 38%, 48% and 43% of their mean size (mark 50%); the sign is right in 10, 11, 10, 9 and 10 of 11 (mark 80%). That passes.", "Undoped CaTiO₃'s permittivity in r²SCAN+rVV10 is about 290 to 590 along its axes, against a measured 170 at room temperature (quoted by Železný and others).", "A ferroelectric cell's permittivity is that of one frozen domain. So a dopant or strain that makes it more polar can lower it here, and yet raise it at room temperature, by bringing the Curie point nearer. No such permittivity has a check against measurements.", "A finer k-mesh moved a soft mode's force constant by up to 0.1 eV/Å² in rutile, anatase and SrTiO₃, which is about 3% of a permittivity of 100, and 30% of one of 1,000. Equivalent axes can differ by as much. Four cases were repeated whole on finer meshes, which moved their gaps by under 1%.", "In the first 63 repeats in Quantum ESPRESSO, with other potentials, PBEsol's 1/ε differed by a median 3%. Soft crystals differed more: KTaO₃'s permittivity was about 330 here and 2,500 there, and BaO's 109 and 75.", "A doped cell is one arrangement, and not an average over them. So the arrangement, and the cell's shape, can decide the sign of a change, and of a trend with the share.", "The learned potential slightly favours polar forms. Of the first 135 cells that were searched again from another seed, two ended lower, by 1 and 4 meV per formula unit. "], "doubts": ["Some of these results are doubtful; see the notes after them."], "static_permittivity_along_a_b_c": {"r²SCAN+rVV10": [70.6, 38.7], "PBEsol": [76.4, 40.4, 56.6], "LDA": [61.5, 36.3, 50.3]}, "principal_static_permittivities": {"r²SCAN+rVV10": [38.0, 54.4, 71.6], "PBEsol": [38.4, 56.7, 78.4], "LDA": [36.0, 48.8, 63.4]}, "optical_permittivity_along_a_b_c": {"PBEsol on the r²SCAN+rVV10 structure": [5.12, 4.95, 5.12], "PBEsol": [5.11, 4.95, 5.1], "LDA": [5.13, 4.98, 5.13]}, "along a (the most polarisable axis in PBEsol)": {"static_permittivity's_numerical_range": {"r²SCAN+rVV10": [65.8, 77.3], "PBEsol": [70.4, 85.6], "LDA": [57.9, 66.4]}, "permittivity_between_fields_of_±1_MV_per_cm": {"r²SCAN+rVV10": 69.2, "PBEsol": 73.7, "LDA": 61.2}, "polarisation_gained_in_each_field_uC_per_cm2": {"r²SCAN+rVV10": [5.84, 6.23], "PBEsol": [6.19, 6.69], "LDA": [5.15, 5.51]}, "energy_stored_in_each_field_J_per_cm3": {"r²SCAN+rVV10": [2.87, 3.08], "PBEsol": [2.99, 3.29], "LDA": [2.54, 2.77]}}, "soft_mode_along_a_b_c_per_cm": {"r²SCAN+rVV10": [72, 65, 81], "PBEsol": [66, 58, 66], "LDA": [72, 207, 201]}, "its_share_of_the_ions'_permittivity": {"r²SCAN+rVV10": [0.18, 0.12, 0.16], "PBEsol": [0.26, 0.11, 0.12], "LDA": [0.22, 0.11, 0.1]}, "the_cell's_lowest_and_highest_optical_vibration_per_cm": {"PBEsol": [58, 792]}, "gap_eV": {"r²SCAN+rVV10": 3.36, "PBEsol": 2.93, "LDA": 2.94, "HSE06": 4.48, "dielectric-dependent hybrid": 4.75}, "dielectric-dependent_hybrid's_share_of_exact_exchange": 0.198, "space_group": {"r²SCAN+rVV10": "P1, with a polar distortion", "PBEsol": "P1, with a polar distortion", "LDA": "P1, with a polar distortion"}, "a_b_c_A": {"r²SCAN+rVV10": [4.1, 4.141, 4.106], "PBEsol": [4.084, 4.131, 4.096], "LDA": [4.052, 4.09, 4.059]}, "angles_deg": {"r²SCAN+rVV10": [90.1, 89.9, 90.0], "PBEsol": [90.2, 90.0, 90.0], "LDA": [90.1, 90.0, 90.0]}, "volume_per_formula_unit_A3": {"r²SCAN+rVV10": 69.7, "PBEsol": 69.1, "LDA": 67.29}, "mean_polar_shift_of_Ti_along_a_b_c_A": {"r²SCAN+rVV10": [0.044, 0.192, -0.092], "PBEsol": [0.037, 0.195, -0.101], "LDA": [0.036, 0.185, -0.093]}, "mean_angle_at_the_anions_that_join_octahedra_deg": {"r²SCAN+rVV10": 165.8, "PBEsol": 165.1, "LDA": 164.2}, "what_explains_them_in_r²SCAN+rVV10": {"by_element": {"Ca": {"mean_bond_A": 2.596, "shortest_bond_A": 2.441, "coordination": 7.3, "largest_shift_A": 0.52, "mean_PBEsol_born_charge_along_a_b_c_e": [2.57, 2.46, 2.64]}, "Ba": {"mean_bond_A": 2.869, "shortest_bond_A": 2.662, "coordination": 10.7, "largest_shift_A": 0.16, "mean_PBEsol_born_charge_along_a_b_c_e": [2.73, 2.74, 2.72]}, "Zr": {"mean_bond_A": 2.094, "shortest_bond_A": 2.029, "coordination": 5.9, "largest_shift_A": 0.09, "mean_PBEsol_born_charge_along_a_b_c_e": [6.14, 5.99, 6.18]}, "Ti": {"mean_bond_A": 1.939, "shortest_bond_A": 1.804, "coordination": 4.9, "largest_shift_A": 0.22, "mean_PBEsol_born_charge_along_a_b_c_e": [6.01, 5.06, 5.91]}, "O": {"largest_shift_A": 0.5, "mean_PBEsol_born_charge_along_a_b_c_e": [-2.93, -2.81, -2.94]}}, "framework's_bonds": {"ideal": 48, "lost": 0, "new": 0}, "valence_edge": {"over_the_mean_potential_at_the_oxygen_cores_eV": 121.75, "elements'_shares": {"O": 0.98}}, "conduction_edge": {"over_the_mean_potential_at_the_oxygen_cores_eV": 125.11, "elements'_shares": {"Ti": 0.61, "Zr": 0.28, "O": 0.06}}}, "changes": {"from": "perovskite CaTiO₃, stress-free", "1000 over the mean static permittivity": {"r²SCAN+rVV10": 16.3, "PBEsol": 17.1, "LDA": 15.1, "methods_agree_on_the_sign": "yes", "note": "In PBEsol this change is only an estimate, since a direction in the cell that it's compared with is too flat to resolve. With a force constant of 0.02 eV/Å² there, 1000 over that cell's permittivity is 0.2, but it could be from 0 to 0.9."}, "the permittivity between fields of ±1 MV/cm along the most polarisable axis": {"r²SCAN+rVV10": -121.8, "PBEsol": -134.3, "LDA": -87.8, "methods_agree_on_the_sign": "yes"}, "the gap, in eV": {"r²SCAN+rVV10": 0.52, "PBEsol": 0.5, "LDA": 0.52, "HSE06": 0.51, "dielectric-dependent hybrid": 0.89, "methods_agree_on_the_sign": "yes"}}, "r²SCAN+rVV10_structure": {"cell_A": [[8.199, 0.0, 0.004], [0.0, 8.281, -0.008], [0.004, -0.008, 8.212]], "fractional_positions": {"Ca": "0.9934 0.0557 0.9984; 0.9880 0.5319 0.9991", "Ba": "0.9949 0.9975 0.4871; 0.9964 0.5010 0.4947; 0.5052 0.0075 0.0051; 0.5082 0.9998 0.4888; 0.5037 0.5039 0.0031; 0.5088 0.5064 0.4905", "Zr": "0.2491 0.2520 0.2483; 0.2485 0.2548 0.7518; 0.2462 0.7497 0.2444; 0.2444 0.7534 0.7543; 0.7523 0.2534 0.7486; 0.7533 0.7532 0.7511", "Ti": "0.7537 0.2684 0.2422; 0.7568 0.7651 0.2399", "O": "0.2683 0.2689 0.0026; 0.9916 0.2463 0.2287; 0.2342 0.9968 0.2158; 0.2332 0.2190 0.5010; 0.9991 0.2898 0.7909; 0.2026 0.9991 0.7904; 0.2333 0.6989 0.0009; 0.9894 0.7302 0.2515; 0.2523 0.4970 0.2783; 0.2486 0.7748 0.4998; 0.9976 0.6998 0.7535; 0.2813 0.4985 0.7219; 0.7405 0.2435 0.0110; 0.5109 0.2420 0.2622; 0.7619 0.9843 0.2372; 0.7667 0.2430 0.4934; 0.5019 0.2157 0.7425; 0.7941 0.0001 0.7683; 0.7610 0.7298 0.0093; 0.5080 0.7504 0.2420; 0.7519 0.4862 0.2473; 0.7484 0.7525 0.4930; 0.4996 0.7804 0.7616; 0.7204 0.4993 0.7493"}}, "notes_on_the_results": {"doubts": ["In r²SCAN+rVV10, PBEsol and the LDA the cell is polar, so its permittivity may be a frozen ferroelectric's, and far from that at room temperature."]}, "run_times": ["a search with the learned potential PET-MAD, 3 runs (20 to 40 atoms): 70 to 261 s each on 16 vCPUs (AMD EPYC, Intel Xeon).", "PBEsol relaxation in VASP, 4 runs (40 atoms): 389 to 894 s each on 32 vCPUs (AMD EPYC, Intel Xeon).", "PBEsol forces on displaced atoms in VASP, 13 runs (40 atoms): 1,327 to 2,665 s each on 32 vCPUs (AMD EPYC, Intel Xeon).", "r²SCAN+rVV10 relaxation in VASP, 2 runs (40 atoms): 774 to 1,465 s each on 32 vCPUs (Intel Xeon).", "PBEsol permittivity and Born charges by perturbation theory in VASP, 2 runs (40 atoms): 1,460 to 2,037 s each on 32 vCPUs (AMD EPYC, Intel Xeon).", "r²SCAN+rVV10 forces on displaced atoms in VASP, 8 runs (40 atoms): 845 to 1,391 s each on 32 vCPUs (AMD EPYC, Intel Xeon).", "r²SCAN+rVV10 relaxation under constant forces in VASP, 4 runs (40 atoms): 673 to 1,936 s each on 32 vCPUs (AMD EPYC, Intel Xeon).", "r²SCAN+rVV10 levels on a fine mesh in VASP (40 atoms): 1,127 s on 32 vCPUs (AMD EPYC).", "PBEsol relaxation under constant forces in VASP, 2 runs (40 atoms): 491 to 504 s each on 32 vCPUs (AMD EPYC).", "PBEsol levels on a fine mesh in VASP, 2 runs (40 atoms): 429 to 768 s each on 32 vCPUs (Intel Xeon).", "LDA relaxation in VASP (40 atoms): 366 s on 32 vCPUs (Intel Xeon).", "LDA forces on displaced atoms in VASP, 7 runs (40 atoms): 182 to 1,354 s each on 32 vCPUs (AMD EPYC, Intel Xeon).", "LDA permittivity and Born charges by perturbation theory in VASP (40 atoms): 1,879 s on 32 vCPUs (Intel Xeon).", "LDA relaxation under constant forces in VASP, 2 runs (40 atoms): 300 to 373 s each on 32 vCPUs (Intel Xeon).", "LDA levels on a fine mesh in VASP (40 atoms): 644 s on 32 vCPUs (AMD EPYC).", "HSE06 single point in VASP, 3 runs (20 to 40 atoms): 317 to 923 s each on 32 vCPUs (AMD EPYC, Intel Xeon).", "dielectric-dependent hybrid single point in VASP (40 atoms): 823 s on 32 vCPUs (AMD EPYC).", "PBEsol relaxation in VASP, 6 runs (20 atoms): 103 to 1,376 s each on 16 vCPUs (AMD EPYC, Intel Xeon).", "PBEsol forces on displaced atoms in VASP, 3 runs (20 atoms): 582 to 1,087 s each on 16 vCPUs (AMD EPYC).", "r²SCAN+rVV10 relaxation in VASP, 3 runs (20 atoms): 630 to 1,271 s each on 16 vCPUs (AMD EPYC, Intel Xeon).", "PBEsol permittivity and Born charges by perturbation theory in VASP, 2 runs (20 atoms): 784 to 872 s each on 16 vCPUs (AMD EPYC).", "r²SCAN+rVV10 forces on displaced atoms in VASP, 5 runs (20 atoms): 498 to 1,099 s each on 16 vCPUs (AMD EPYC, Intel Xeon).", "LDA relaxation in VASP, 2 runs (20 atoms): 141 to 296 s each on 16 vCPUs (AMD EPYC).", "LDA forces on displaced atoms in VASP, 3 runs (20 atoms): 151 to 623 s each on 16 vCPUs (AMD EPYC).", "PBEsol levels on a fine mesh in VASP, 2 runs (20 atoms): 107 to 147 s each on 16 vCPUs (Intel Xeon)."]}